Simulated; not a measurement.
{"series": "Crystals of Si and Ta", "what_changes": "the composition, and with it the structure", "about": "These values are gathered from the members' own records, and the series may have further members that aren't given here. A pair of members is compared in the methods that have both. The methods disagree on it if two put it in opposite orders, each by more than any stated margin, and it's otherwise too close to tell if one is within that margin. Signs are counted likewise. A percentage is null where the mean size is within the margin. Agreement between methods doesn't show that they're right.", "quantities": [{"quantity": "the static energy of formation from the elements, in eV an atom", "methods_and_checks": ["Plane-wave PAW DFT, with no Hubbard U or spin–orbit coupling. rev-vdW-DF2 made the structures, and the other functionals are single points on those. Each energy had a search for lower electronic states, and is extrapolated to no smearing. optB88-vdW is close kin to rev-vdW-DF2, so their agreement shows little, and RPBE has no dispersion, which leaves layered and molecular crystals strained or unbound. Against 26 measured enthalpies of formation of silicides and aluminides, the mean absolute error was 0.032 eV an atom (5.9% of the mean size) in rev-vdW-DF2, 0.046 (8.6%) in r²SCAN+rVV10, 0.049 (9.1%) in optB88-vdW and 0.026 (4.8%) in RPBE. In rev-vdW-DF2, 226 differences between them of over 0.1 eV an atom (0.29 on average) were 15% off, and 100% had the right sign. So rev-vdW-DF2 met our pass mark (0.07 eV an atom and 15%, with differences under 50% off and 85% right in sign). Other solids weren't checked."], "members": [{"member": "TaSi2 in P6_422 (181)", "rev-vdW-DF2": -0.44, "r²SCAN+rVV10": -0.483, "optB88-vdW": -0.33, "RPBE": -0.45}, {"member": "Ta5Si3 in I4/mcm (140)", "rev-vdW-DF2": -0.582, "r²SCAN+rVV10": -0.68, "optB88-vdW": -0.516, "RPBE": -0.604}, {"member": "Ta2Si in I4/mcm (140)", "rev-vdW-DF2": -0.521, "r²SCAN+rVV10": -0.621, "optB88-vdW": -0.457, "RPBE": -0.551}, {"member": "Ta3Si in P4_2/n (86)", "rev-vdW-DF2": -0.413, "r²SCAN+rVV10": -0.488, "optB88-vdW": -0.371, "RPBE": -0.44}], "agreement": {"margin": 0.01, "all methods": {"on_each_member's_sign": {"agree": 4, "disagree": 0}, "on_each_pair's_order": {"agree": 5, "disagree": 1}}, "r²SCAN+rVV10 against rev-vdW-DF2": {"on_each_member's_sign": {"agree": 4, "disagree": 0}, "on_each_pair's_order": {"agree": 5, "disagree": 0, "too_close_to_tell": 1}, "mean_difference": -0.079, "mean_absolute_difference_as_percent_of_the_mean_size": 16.2, "mean_absolute_difference_in_changes_between_members_as_percent_of_their_mean_size": 33.0}, "optB88-vdW against rev-vdW-DF2": {"on_each_member's_sign": {"agree": 4, "disagree": 0}, "on_each_pair's_order": {"agree": 5, "disagree": 1}, "mean_difference": 0.0705, "mean_absolute_difference_as_percent_of_the_mean_size": 14.4, "mean_absolute_difference_in_changes_between_members_as_percent_of_their_mean_size": 35.0}, "RPBE against rev-vdW-DF2": {"on_each_member's_sign": {"agree": 4, "disagree": 0}, "on_each_pair's_order": {"agree": 5, "disagree": 0, "too_close_to_tell": 1}, "mean_difference": -0.0223, "mean_absolute_difference_as_percent_of_the_mean_size": 4.6, "mean_absolute_difference_in_changes_between_members_as_percent_of_their_mean_size": 11.1}}}]}